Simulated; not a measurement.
{"material": "amorphous Hf₅₂Ta₄₈ oxide", "family": "optical oxide films and glasses", "design": {"base": "Ta", "second": "Hf", "second_percent": 52, "third": null, "third_percent": 0, "fourth": null, "fourth_percent": 0}, "nominal_atomic_percent": {"Hf": 16.05, "O": 69.14, "Ta": 14.81}, "method": "The learned potential PET-MAD-S 1.6 cooled 6 melts of about 99 atoms (starting temperature 4400 to 4500 K) at 96 to 99 K/ps, with its pressure corrected to DFT's, to 45% of their starting temperature, and then to 300 K in a few ps. r²SCAN+rVV10 then relaxed each glass's atoms and volume at 0 K. Springs kept the hot anions from pairing. So fast a quench leaves more disorder than a real glass has, and the composition may really crystallise or unmix. VASP then calculated the cells in r²SCAN+rVV10 at one k-point, without spin. A learned potential proposes how the ions follow a strain or a field, and directions in which it slides are pinned. That can leave one cell's modulus a fifth too high. The moduli are Voigt's averages, an upper bound. Neighbours are counted within 1.32 times the cation's usual distance to its three nearest anions, and their means are over the cations. The mean bond length averages each kind of bond's median. The formation energy is from the elements' crystals and molecules, with no correction. The electrons' responses are plain r²SCAN's. The spectrum is of independent electrons on a finer mesh, with the empty bands raised by HSE06's shift. Tauc's line is fitted where α is 30,000 to 200,000 per cm, and no gap is given where it ends well below the cells' lowest transitions. The index is at 633 nm, from ε∞ in a finite field, with that spectrum's dispersion.", "check_against_measurements": {"summary": "Against measurements on dense films and bulk glasses of oxides and oxynitrides, this method's mean error, and its root-mean-square error in a change, were: density 1% low and 5% (45 cases); Young's modulus 18% low and 21% (29 cases); index 1% high and 3% (34 cases); dielectric constant κ 3% low and 37% (76 cases); Tauc gap 13% low and 23% (31 cases, and 1 with no value). Over amorphous materials of all sorts, they were 1% high and 2% for 50 bond lengths, and 1% high and 13% for 53 coordination numbers. No formation energy or thermal conductivity was compared.", "properties": {"density": {"bar": "met", "least_change_taken_as_resolved": "12%"}, "Young's modulus": {"bar": "missed, with an error in a change of 21% (23% among films), against a bar of 11% and 64% for predicting no change", "least_change_taken_as_resolved": "26%"}, "refractive index": {"bar": "missed, with an error in a change of 4.1% among films, against a bar of 3.5% and 19% for predicting no change", "least_change_taken_as_resolved": "7%"}, "dielectric constant κ": {"bar": "missed, with an error in a change of 37% (45% among films), against a bar of 15% and 90% for predicting no change", "least_change_taken_as_resolved": "57%"}, "Tauc gap": {"bar": "missed, with an error in a change of 23%, against a bar of 9% and 39% for predicting no change", "least_change_taken_as_resolved": "26%"}, "mean bond length": {"bar": "missed, with an error in a change of 2.7% among films, against a bar of 2% and 22% for predicting no change", "least_change_taken_as_resolved": "4%"}, "mean coordination number": {"bar": "missed, with an error in a change of 13% (15% among films), against a bar of 10% and 69% for predicting no change", "least_change_taken_as_resolved": "17%"}}}, "density_g_per_cm3": {"mean": 8.724, "standard_error": 0.133, "cells": 6}, "youngs_modulus_gpa": {"mean": 131.745, "standard_error": 11.063, "cells": 6}, "refractive_index": {"mean": 2.143, "standard_error": 0.024, "cells": 4}, "static_dielectric_constant": {"mean": 20.644, "standard_error": 1.019, "cells": 4}, "tauc_gap_ev": {"mean": 4.702, "standard_error": 0.094, "cells": 4}, "mean_coordination": {"mean": 6.179, "standard_error": 0.074, "cells": 6}, "mean_bond_length_angstrom": {"mean": 2.053, "standard_error": 0.005, "cells": 6}, "formation_energy_ev_per_atom": {"mean": -3.373, "standard_error": 0.008, "cells": 6}, "neighbours": {"Hf": {"O": {"number": 6.417, "median_distance_angstrom": 2.109}}, "O": {"Hf": {"number": 1.495, "median_distance_angstrom": 2.109}, "Ta": {"number": 1.265, "median_distance_angstrom": 1.987}}, "Ta": {"O": {"number": 5.92, "median_distance_angstrom": 1.987}}}, "spectrum": {"note": "Near and below the gap it includes the defect states that so fast a quench leaves.", "photon_energy_ev": [3.7, 4.2, 4.7, 5.2, 5.7, 6.2, 6.7, 7.2, 7.7], "epsilon_2": [0.0, 0.0, 0.034, 0.432, 1.549, 3.256, 4.532, 5.032, 5.21]}, "notes_on_the_results": {"remarks": ["HSE06's highest filled and lowest empty levels at Γ, which may be a defect's, lie 5.05, 4.60, 4.86, 4.45 eV apart in the cells. It puts the six levels on each side of the gap 1.08 eV further apart, on average, than r²SCAN does.", "Tauc's line is fitted to the cells' mean r²SCAN spectrum of independent electrons, raised by that much, where α is 30,000 to 200,000 cm⁻¹. α first reaches 10,000 cm⁻¹ at 4.95 eV and 100,000 cm⁻¹ at 5.50 eV.", "The cells' own indices are 2.129, 2.173, 2.081, 2.187, and those cells' mean density is 8.822 g/cm³."]}, "run_times": ["melt and quench on the learned potential PET-MAD-S 1.6, 6 runs (97 to 104 atoms): 7,103 to 10,073 s each on 4 vCPUs (AMD EPYC).", "r²SCAN+rVV10 relaxation in VASP, 6 runs (97 to 104 atoms): 441 to 1,561 s each on 16 vCPUs (AMD EPYC, Intel Xeon).", "r²SCAN response to a field in VASP, 4 runs (97 to 104 atoms): 885 to 1,838 s each on 16 vCPUs (AMD EPYC, Intel Xeon).", "r²SCAN+rVV10 force constants in VASP, 4 runs (97 to 104 atoms): 678 to 905 s each on 16 vCPUs (AMD EPYC).", "r²SCAN+rVV10 elastic constants in VASP, 6 runs (97 to 104 atoms): 747 to 1,213 s each on 16 vCPUs (AMD EPYC, Intel Xeon).", "HSE06 levels in VASP, 4 runs (97 to 104 atoms): 190 to 305 s each on 16 vCPUs (Intel Xeon).", "r²SCAN optical spectrum in VASP, 4 runs (97 to 104 atoms): 444 to 623 s each on 16 vCPUs (Intel Xeon)."]}